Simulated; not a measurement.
{"material": "amorphous Zn₀.₈Ga₀.₂O₁.₁ on GaN", "family": "amorphous insulators on GaN and silicon carbide", "design": {"channel": "GaN", "host": "Zn", "guest": "Ga", "share": 0.2, "nitrogen": 0}, "what": "one cell of amorphous Zn₀.₈Ga₀.₂O₁.₁", "formula": "Ga14Zn56O77", "method": "Quenched from the melt with the learned potential PET-MAD, which also gave the vibrations, and relaxed with its cell in r²SCAN (our DFT code). The gap with vibrations is from one snapshot, so its difference from the gap at rest is noisy. A gap is at Γ. It passes over one filled level for every 20 anions, and up to as many empty ones that are spread over fewer than ten atoms. The optical permittivity is from r²SCAN in VASP.", "check_against_measurements": {"summary": "Barriers for holes were compared with 18 photoemission values from three groups, mostly of simple oxides on GaN. A change of insulator within one group's values was 0.63 eV off, against 1.03 eV for predicting no change, but among the metal oxides alone it was hardly better than predicting no change. Barriers for electrons failed the same check (1.6 eV off, no better than no change), and oxynitrides, the interface's own dipole and the other properties are unchecked.", "properties": {"barrier for holes": {"bar": "missed, with an error in a change of 0.63 eV, where 0.5 was allowed and predicting no change gives 1.03", "least_change_taken_as_resolved": "0.65 eV"}}, "failed": {"barrier for electrons": "an error in a change of 1.63 eV, against a bar of 0.50 and 1.60 for predicting no change"}}, "known_limit": "Against 12 measured cases on GaN and SiC, ten of this method's conduction edges were within about 0.8 eV, as often high as low. MgO's was about 3 eV too low, and that of an oxide of Al and Ti 1.5 eV too high. So a change in the barrier for electrons between insulators was no better than predicting none.", "caveats": ["By our own rule, a cell is partly crystallised if its cations' strongest Bragg peak is over half a perfect crystal's. Glassy ones have 0.15 to 0.4 of it, and some lie between.", "The hybrid's gaps of these glasses can miss those of real films by about 2 eV either way. Silica's is 9.9 eV against a measured 8.9 (Afanas'ev and Stesmans, 2000), and MgO's barriers on GaN are 2.3 eV for holes and 0.1 for electrons, against a measured 1.2 and 2.8 (Supardan and colleagues, 2019)."], "quench_ps": 15.3, "partly_crystallised": false, "density_g_cm3": 5.016, "optical_permittivity_zz": 3.844, "gap_ev": {"r2scan": 1.503, "hse06": 2.741, "dielectric_dependent_pbe0": 3.563, "dielectric_dependent_pbe0_with_vibrations": 3.46}, "cations": {"Ga": {"anions_around": 4.071, "median_bond_angstrom": 1.85}, "Zn": {"anions_around": 3.946, "median_bond_angstrom": 1.977}}, "largest_force_left_ev_angstrom": 0.043, "structure_from_learned_potential": {"lattice_angstrom": [[12.442, 0.0, 0.0], [0.0, 12.442, 0.0], [0.0, 0.0, 12.442]], "sites_fractional": [["O", 0.6502, 0.8039, 0.5811], ["O", 0.1825, 0.1671, 0.0858], ["Zn", 0.878, 0.2834, 0.8051], ["O", 0.7869, 0.4666, 0.4952], ["O", 0.3567, 0.0912, 0.2001], ["O", 0.8158, 0.9557, 0.043], ["Ga", 0.6816, 0.7196, 0.6986], ["Zn", 0.8159, 0.4098, 0.2189], ["Zn", 0.324, 0.9236, 0.2104], ["Zn", 0.3042, 0.3752, 0.5827], ["Zn", 0.1287, 0.0039, 0.3479], ["O", 0.9419, 0.5255, 0.8726], ["O", 0.8628, 0.8921, 0.5989], ["O", 0.1882, 0.343, 0.2683], ["Zn", 0.0741, 0.4522, 0.7937], ["Zn", 0.3683, 0.6602, 0.1725], ["O", 0.2005, 0.9282, 0.8279], ["O", 0.2532, 0.9642, 0.5809], ["Zn", 0.6052, 0.9162, 0.8021], ["Zn", 0.6972, 0.3852, 0.5892], ["O", 0.1612, 0.1472, 0.843], ["O", 0.5842, 0.3607, 0.9317], ["O", 0.7883, 0.2849, 0.3165], ["Zn", 0.6961, 0.1136, 0.8425], ["Ga", 0.9146, 0.8664, 0.983], ["O", 0.1563, 0.2148, 0.6115], ["O", 0.4116, 0.1641, 0.9786], ["O", 0.1967, 0.4846, 0.8762], ["O", 0.4141, 0.5231, 0.8279], ["Ga", 0.5614, 0.7519, 0.475], ["Ga", 0.4351, 0.7649, 0.6845], ["O", 0.7116, 0.0219, 0.7103], ["Ga", 0.1022, 0.6788, 0.5807], ["O", 0.9983, 0.3848, 0.6778], ["O", 0.4638, 0.8965, 0.7427], ["O", 0.8555, 0.8845, 0.2999], ["Zn", 0.8483, 0.6099, 0.5347], ["O", 0.5729, 0.6088, 0.4433], ["O", 0.2292, 0.8795, 0.3236], ["Zn", 0.181, 0.8048, 0.0313], ["O", 0.8317, 0.3992, 0.0666], ["Ga", 0.5626, 0.8401, 0.2233], ["Zn", 0.0964, 0.2163, 0.9644], ["O", 0.554, 0.3916, 0.6556], ["Zn", 0.4855, 0.5222, 0.6884], ["Zn", 0.0747, 0.4257, 0.2136], ["O", 0.4446, 0.3973, 0.3485], ["O", 0.3677, 0.1116, 0.733], ["Zn", 0.7131, 0.3242, 0.0099], ["O", 0.5777, 0.1936, 0.7609], ["O", 0.1933, 0.4077, 0.4787], ["Zn", 0.7133, 0.9374, 0.5615], ["Zn", 0.7281, 0.1741, 0.411], ["Zn", 0.716, 0.7039, 0.9445], ["O", 0.0355, 0.8597, 0.0716], ["Zn", 0.9629, 0.6078, 0.3423], ["O", 0.2041, 0.7292, 0.4903], ["O", 0.9968, 0.3185, 0.9072], ["Ga", 0.7546, 0.778, 0.3089], ["Zn", 0.8594, 0.0111, 0.2012], ["O", 0.6789, 0.7515, 0.1814], ["O", 0.8607, 0.7277, 0.9831], ["O", 0.7843, 0.2106, 0.9167], ["O", 0.4166, 0.0001, 0.4165], ["O", 0.1304, 0.5686, 0.6761], ["Zn", 0.6222, 0.3482, 0.7884], ["O", 0.3079, 0.5981, 0.3422], ["Zn", 0.5071, 0.2746, 0.431], ["Ga", 0.3099, 0.0898, 0.0575], ["O", 0.7677, 0.3858, 0.743], ["Zn", 0.323, 0.6331, 0.5059], ["Zn", 0.6334, 0.6045, 0.1462], ["Zn", 0.8844, 0.363, 0.4171], ["Zn", 0.1383, 0.2659, 0.4327], ["Zn", 0.3258, 0.398, 0.8765], ["O", 0.01, 0.0737, 0.9668], ["O", 0.0453, 0.9475, 0.4636], ["Zn", 0.0939, 0.0167, 0.0927], ["O", 0.248, 0.9512, 0.0681], ["O", 0.8105, 0.6632, 0.3831], ["Zn", 0.7003, 0.5412, 0.3848], ["Zn", 0.1816, 0.5707, 0.0041], ["Zn", 0.2829, 0.4381, 0.3473], ["O", 0.5766, 0.9798, 0.1845], ["Ga", 0.9537, 0.4314, 0.9932], ["Zn", 0.472, 0.0998, 0.8487], ["Zn", 0.192, 0.723, 0.3316], ["O", 0.0185, 0.0084, 0.2307], ["Zn", 0.0056, 0.844, 0.2282], ["O", 0.5958, 0.0216, 0.9205], ["Zn", 0.4573, 0.2524, 0.6714], ["O", 0.3543, 0.5226, 0.6029], ["Zn", 0.3236, 0.104, 0.4836], ["Zn", 0.9215, 0.8207, 0.7192], ["Ga", 0.0772, 0.0135, 0.8353], ["Zn", 0.5347, 0.4128, 0.2187], ["Zn", 0.9831, 0.6642, 0.9253], ["O", 0.9596, 0.8978, 0.846], ["O", 0.4242, 0.8028, 0.2103], ["O", 0.6223, 0.8315, 0.3658], ["Ga", 0.4796, 0.2904, 0.02], ["O", 0.2425, 0.6769, 0.0962], ["Zn", 0.4628, 0.5591, 0.3513], ["O", 0.125, 0.7047, 0.9154], ["O", 0.3191, 0.322, 0.7385], ["O", 0.5802, 0.1771, 0.3336], ["O", 0.9472, 0.4587, 0.298], ["O", 0.6821, 0.4878, 0.2424], ["O", 0.8135, 0.6493, 0.6817], ["Zn", 0.2375, 0.1984, 0.2352], ["Ga", 0.1077, 0.9372, 0.5947], ["Zn", 0.8967, 0.9492, 0.4452], ["O", 0.6229, 0.5997, 0.993], ["Zn", 0.6695, 0.1472, 0.6324], ["Zn", 0.843, 0.5151, 0.7554], ["Zn", 0.4872, 0.06, 0.2932], ["O", 0.4858, 0.5651, 0.1923], ["Ga", 0.0098, 0.2424, 0.6213], ["Zn", 0.6791, 0.2124, 0.2192], ["O", 0.06, 0.4886, 0.076], ["O", 0.7764, 0.0457, 0.4744], ["O", 0.5456, 0.664, 0.7014], ["Zn", 0.3178, 0.9627, 0.7289], ["O", 0.3025, 0.7234, 0.7255], ["Zn", 0.3221, 0.8812, 0.4592], ["O", 0.4233, 0.7682, 0.5276], ["O", 0.5844, 0.2965, 0.1269], ["O", 0.701, 0.7974, 0.8213], ["O", 0.771, 0.1236, 0.1373], ["O", 0.8857, 0.1871, 0.6825], ["O", 0.3895, 0.243, 0.5294], ["Zn", 0.0746, 0.4625, 0.5628], ["O", 0.6514, 0.2491, 0.5267], ["O", 0.0386, 0.0272, 0.6898], ["Zn", 0.8814, 0.0341, 0.6679], ["O", 0.0705, 0.7993, 0.6619], ["Zn", 0.1749, 0.7811, 0.7912], ["Zn", 0.2757, 0.5711, 0.7502], ["O", 0.2049, 0.1378, 0.3785], ["O", 0.3905, 0.4047, 0.019], ["O", 0.0502, 0.7102, 0.2782], ["O", 0.9895, 0.2732, 0.4771], ["O", 0.0001, 0.5968, 0.503], ["Ga", 0.2401, 0.1936, 0.7315], ["Zn", 0.6644, 0.0094, 0.0639], ["Zn", 0.5039, 0.5148, 0.9513], ["Zn", 0.8647, 0.1098, 0.005]]}, "structure_after_r2scan": {"lattice_angstrom": [[12.25, -0.001, -0.09], [-0.001, 12.543, 0.2], [-0.09, 0.2, 12.651]], "sites_fractional": [["O", 0.6536, 0.8006, 0.5764], ["O", 0.1832, 0.171, 0.0872], ["Zn", 0.874, 0.2739, 0.8118], ["O", 0.7859, 0.4623, 0.4913], ["O", 0.3531, 0.0922, 0.2061], ["O", 0.8149, 0.9501, 0.0501], ["Ga", 0.6872, 0.7135, 0.6932], ["Zn", 0.8166, 0.4095, 0.2131], ["Zn", 0.3187, 0.9239, 0.2127], ["Zn", 0.305, 0.3754, 0.5837], ["Zn", 0.1275, 0.0108, 0.3508], ["O", 0.9384, 0.525, 0.8671], ["O", 0.8624, 0.8879, 0.5978], ["O", 0.1878, 0.3458, 0.2676], ["Zn", 0.0745, 0.4624, 0.7888], ["Zn", 0.3646, 0.6592, 0.1751], ["O", 0.2031, 0.9291, 0.8258], ["O", 0.2574, 0.9712, 0.5815], ["Zn", 0.6078, 0.9101, 0.802], ["Zn", 0.6988, 0.382, 0.5909], ["O", 0.1581, 0.1456, 0.8452], ["O", 0.5862, 0.3563, 0.9328], ["O", 0.7904, 0.2821, 0.3131], ["Zn", 0.6982, 0.1052, 0.8395], ["Ga", 0.9136, 0.8604, 0.9922], ["O", 0.1503, 0.2227, 0.6194], ["O", 0.4168, 0.1627, 0.985], ["O", 0.1993, 0.4879, 0.871], ["O", 0.4205, 0.5188, 0.8231], ["Ga", 0.5622, 0.7505, 0.4734], ["Ga", 0.438, 0.7639, 0.6797], ["O", 0.7087, 0.0223, 0.7071], ["Ga", 0.0997, 0.6883, 0.5812], ["O", 0.9917, 0.4036, 0.6717], ["O", 0.4685, 0.8939, 0.7337], ["O", 0.8546, 0.8845, 0.3059], ["Zn", 0.8458, 0.6084, 0.528], ["O", 0.5746, 0.6096, 0.4411], ["O", 0.224, 0.8841, 0.3264], ["Zn", 0.1776, 0.802, 0.0307], ["O", 0.8368, 0.3891, 0.0651], ["Ga", 0.5565, 0.8399, 0.2247], ["Zn", 0.0951, 0.2149, 0.9643], ["O", 0.553, 0.3879, 0.6553], ["Zn", 0.4904, 0.5205, 0.6849], ["Zn", 0.0748, 0.4302, 0.2074], ["O", 0.4462, 0.397, 0.3492], ["O", 0.3667, 0.1119, 0.7401], ["Zn", 0.7164, 0.3156, 0.0099], ["O", 0.5773, 0.1919, 0.7647], ["O", 0.1922, 0.4073, 0.4781], ["Zn", 0.7114, 0.9374, 0.5692], ["Zn", 0.7319, 0.1763, 0.4161], ["Zn", 0.7147, 0.6993, 0.9381], ["O", 0.0376, 0.8587, 0.0785], ["Zn", 0.9633, 0.6081, 0.3391], ["O", 0.2057, 0.7347, 0.492], ["O", 0.9975, 0.3192, 0.9024], ["Ga", 0.7521, 0.7777, 0.3086], ["Zn", 0.8581, 0.0093, 0.2046], ["O", 0.6744, 0.7539, 0.183], ["O", 0.8595, 0.7237, 0.9865], ["O", 0.7812, 0.2005, 0.9197], ["O", 0.4186, 0.0006, 0.4222], ["O", 0.132, 0.574, 0.6722], ["Zn", 0.619, 0.3466, 0.7906], ["O", 0.3058, 0.5978, 0.3463], ["Zn", 0.5078, 0.2726, 0.4317], ["Ga", 0.3112, 0.0926, 0.0639], ["O", 0.7658, 0.3753, 0.7432], ["Zn", 0.3231, 0.6331, 0.5058], ["Zn", 0.6311, 0.6084, 0.1466], ["Zn", 0.8822, 0.3659, 0.411], ["Zn", 0.1363, 0.2659, 0.4367], ["Zn", 0.3278, 0.3973, 0.8719], ["O", 0.0105, 0.0742, 0.9701], ["O", 0.0444, 0.9619, 0.4693], ["Zn", 0.0953, 0.0153, 0.0939], ["O", 0.2493, 0.9542, 0.0691], ["O", 0.8102, 0.6607, 0.3782], ["Zn", 0.6992, 0.5384, 0.3803], ["Zn", 0.1831, 0.5716, 0.9956], ["Zn", 0.2815, 0.4378, 0.3487], ["O", 0.5678, 0.979, 0.183], ["Ga", 0.9545, 0.4295, 0.9861], ["Zn", 0.4722, 0.101, 0.8564], ["Zn", 0.1934, 0.7255, 0.3374], ["O", 0.0194, 0.0083, 0.2303], ["Zn", 0.0116, 0.8473, 0.2339], ["O", 0.5966, 0.012, 0.9187], ["Zn", 0.4552, 0.2502, 0.6732], ["O", 0.3533, 0.5218, 0.6034], ["Zn", 0.3255, 0.1036, 0.486], ["Zn", 0.934, 0.8556, 0.7245], ["Ga", 0.0774, 0.0134, 0.8393], ["Zn", 0.5352, 0.4134, 0.2192], ["Zn", 0.977, 0.6622, 0.9177], ["O", 0.9655, 0.8984, 0.8605], ["O", 0.4162, 0.8001, 0.2179], ["O", 0.6202, 0.8317, 0.364], ["Ga", 0.4803, 0.2912, 0.0225], ["O", 0.2471, 0.6741, 0.0851], ["Zn", 0.4634, 0.5579, 0.352], ["O", 0.1208, 0.7071, 0.9128], ["O", 0.3186, 0.3208, 0.7394], ["O", 0.582, 0.1734, 0.338], ["O", 0.9479, 0.4619, 0.2934], ["O", 0.6842, 0.4885, 0.24], ["O", 0.8044, 0.6277, 0.6702], ["Zn", 0.2353, 0.2022, 0.2366], ["Ga", 0.1109, 0.9445, 0.5974], ["Zn", 0.8945, 0.9365, 0.4478], ["O", 0.6198, 0.6006, 0.9962], ["Zn", 0.6574, 0.148, 0.6346], ["Zn", 0.8568, 0.4967, 0.7359], ["Zn", 0.4869, 0.0583, 0.2971], ["O", 0.4842, 0.5649, 0.1958], ["Ga", 0.0049, 0.2613, 0.6237], ["Zn", 0.678, 0.2086, 0.2213], ["O", 0.0613, 0.4877, 0.068], ["O", 0.787, 0.0517, 0.4895], ["O", 0.5472, 0.6616, 0.6981], ["Zn", 0.3235, 0.9628, 0.7297], ["O", 0.3055, 0.7239, 0.7267], ["Zn", 0.3202, 0.8827, 0.4616], ["O", 0.4235, 0.7666, 0.5258], ["O", 0.5833, 0.2987, 0.131], ["O", 0.7062, 0.7907, 0.8128], ["O", 0.7657, 0.1185, 0.1385], ["O", 0.889, 0.1931, 0.6855], ["O", 0.3886, 0.2419, 0.5317], ["Zn", 0.0805, 0.4745, 0.5576], ["O", 0.6506, 0.2491, 0.5263], ["O", 0.0301, 0.0179, 0.6941], ["Zn", 0.88, 0.0508, 0.6354], ["O", 0.0756, 0.8056, 0.6615], ["Zn", 0.1795, 0.7826, 0.7924], ["Zn", 0.2802, 0.5722, 0.7474], ["O", 0.2042, 0.1429, 0.3809], ["O", 0.389, 0.404, 0.0149], ["O", 0.0535, 0.7098, 0.2754], ["O", 0.9862, 0.2783, 0.4798], ["O", 0.0016, 0.6058, 0.4992], ["Ga", 0.2378, 0.194, 0.7359], ["Zn", 0.6603, 0.0045, 0.0653], ["Zn", 0.5051, 0.5135, 0.9497], ["Zn", 0.8636, 0.102, 0.0105]]}, "run_times": ["r²SCAN and HSE06 on the channel's crystal in our DFT code (4 atoms): 11 s on 16 vCPUs (Intel Xeon).", "melt, quench and vibrations of the glass with PET-MAD, 6 runs (147 atoms): 1,848 to 3,832 s each on 4 vCPUs (AMD EPYC, Intel Xeon).", "r²SCAN relaxation of the glass in our DFT code, 6 runs (147 atoms): 253 to 1,046 s each on 16 vCPUs (Intel Xeon).", "levels of the glass in our DFT code, once with HSE06 and twice with dielectric-dependent PBE0, 6 runs (147 atoms): 1,104 to 1,417 s each on 16 vCPUs (Intel Xeon).", "melt and quench of the insulator on the channel with PET-MAD, 10 runs (324 atoms): 1,195 to 1,860 s each on 16 vCPUs (AMD EPYC, Intel Xeon).", "r²SCAN relaxation of the stack in our DFT code, 10 runs (414 atoms): 522 to 1,761 s each on 16 vCPUs (Intel Xeon)."]}